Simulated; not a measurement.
{"formula": "MgAg2Zn2", "space_group": "P4/mbm", "property": "Bader charges", "method": {"name": "r²SCAN, with Bader's analysis of the density", "program": "our DFT code", "known_error": "In our tests on over 100 crystals, our DFT code's and VASP's mean charges of an element differed by 0.01 e in the median, and by about 0.3 e at most, in perchlorates, where our DFT code's match a calculation with all the electrons."}, "notes": ["A Bader charge is not an oxidation state: in a salt it's usually smaller, and in an alloy it also counts how the atoms share the space.", "Our own script averages the atoms' charges, and gives any maximum of the density on a bond between two like atoms of a non-metal or metalloid to those atoms.", "Electrons between the atoms, as in an electride, count as an atom's unless the density has a maximum there."], "structure": {"cell": {"a": 7.385, "c": 3.097}, "sites": [["Mg", "2a", 0, 0, 0], ["Ag", "4g", 0.1394, 0.6394, 0], ["Zn", "4h", 0.3409, 0.8409, 0.5]], "relaxed_in": "r²SCAN", "starting_structure": "a calculated one from the Alexandria database"}, "values": {"mean_charges_e": {"Mg": 1.46, "Ag": -0.74, "Zn": 0.01}, "mean_basin_volumes_Å3": {"Mg": 7.8, "Ag": 21.8, "Zn": 16.5}}, "ground_state": {"method": "r²SCAN", "program": "our DFT code", "energy_above_hull_meV_per_atom": 82, "magnetic_order": "none"}, "run_times": {"this_property": ["Our DFT code, r²SCAN single point with Bader charges (10 atoms, 500 k-points): 35 s on 4 vCPUs (Intel Xeon)."]}}